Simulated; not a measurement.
{"property": "migration barrier of a dopant or an impurity", "host": "BAs", "host_structure": "zinc-blende", "guest": "Br", "defect": "interstitial Br", "charge": 1, "unpaired_electrons": 0, "choice_of_charge": "A rough first look in r²SCAN tried the charges +1 and −1. This one was taken as the lowest of those over part of the gap. It needn't be the stable one at a given Fermi level.", "definition": "The highest point of the lowest path that was found on which the guest can travel without end in at least one direction, counted from the defect's lowest form (a form is a relaxed local minimum), at a fixed charge and spin. As for diffusion in equilibrium, the path needn't pass through that form, though a guest that starts there has to get out of it first. The guest may take a host atom's site while that atom stays beside it (within 3.3 Å for the lowest form, unless the path has a lower one, and about 4.7 Å on the way, or 0.3 Å more in the larger cell). It leaves out the energy to form the defect, and any trapping at others.", "method": "Plane-wave PAW DFT in our DFT code, on the host's r²SCAN lattice, with the supercell fixed and all atoms free. Forms were relaxed from many starts and joined by climbing-image elastic bands, in r²SCAN at 420 eV, in 64 sites with 2×2×2 k-points. The search then went on from its low forms and hops in 216 sites with one mean-value k-point. In all it took 46 relaxations and 33 bands in r²SCAN. r²SCAN's barrier is from single points on the deciding structures, at 520 eV with 2×2×2 k-points. HSE06's adds to each of those the change from r²SCAN to HSE06 in the 64-site cell, where both relaxed the forms and the bands. HSE06 had no search of its own. The barrier has no spin polarisation. Single points at 420 eV, with the searches' k-points, then tested the lowest form and the highest saddle against r²SCAN's triplet and, if that lay under 2.5 eV above, against a start with opposite spins. Warnings about magnetism can come from those. A charged cell has a uniform background, and no correction, which would nearly cancel in a barrier. There is no zero-point, thermal, spin–orbit or added dispersion term.", "known_errors": "Against measured barriers of interstitials, r²SCAN missed 13 in covalent semiconductors, mostly silicon, by 0.11 eV on average (at worst 0.75 too low); 5 of H, Li and He in TiO₂, SnO₂ and In₂O₃ by 0.42 eV on average (at worst 1.15 too low); and 10 loosely measured ones, most in nitrides, by 0.43 eV on average (at worst 1.15 too low). HSE06 did about as well. None was of a halogen or in HfO₂, ZrO₂ or Al₂O₃, and a measured barrier can include trapping or be along a harder direction. The search can miss a lower form or path. A second one, with other random starts and twice the effort, moved 3 of 97 barriers by over 0.1 eV. VASP, on the same structures, came within 0.02 eV of 18 r²SCAN barriers of closed-shell defects in hosts with a gap, on average, and 0.11 at worst.", "migration_barrier_eV": {"r2SCAN": 1.16, "HSE06": 1.23}, "r2SCAN_barrier_is_for_travel": "in all three dimensions", "directions": {"about": "These are r²SCAN's as relaxed, and those by extent count from form A. Directions and planes are in the conventional cell, and stand for their equivalents, which together may span more dimensions than one path does. All but the lowest had a lighter search, and so are upper bounds.", "r2SCAN_barriers_by_extent_of_travel_eV": {"in all three dimensions": 1.21}}, "path": {"about": "Structures and energies here are r²SCAN's as relaxed, before the final single points, and energies count from form A. A letter stands for all of a form's copies by symmetry, and a hop may be taken either way. Up to five of the lowest forms are listed, with those on the path. Other atoms than those named may lie well off their sites.", "forms": {"A": {"r2SCAN_energy_eV": 0.0, "is": "Br between the sites. Nearest to the guest are 1 B at 1.90 Å and 1 As at 2.19 Å."}}, "hops": [{"hop": 1, "between": ["A", "A"], "largest_moves": "As by 1.3 Å and Br by 0.9 Å", "r2SCAN_energies_along_it_eV": [0.0, 0.32, 1.21, 0.46, 0.15, 0.0], "is_the_highest": true}, {"hop": 2, "between": ["A", "A"], "largest_moves": "B by 1.2 Å and Br by 0.9 Å", "r2SCAN_energies_along_it_eV": [0.0, 0.3, 0.91, 0.5, 0.07, 0.0]}, {"hop": 3, "between": ["A", "A"], "largest_moves": "Br by 1.6 Å", "r2SCAN_energies_along_it_eV": [0.0, 0.04, 0.12, 0.05, 0.05, 0.0]}], "a_sequence_of_hops_that_repeats": [1, 2, 3], "at_the_highest_saddle": "Nearest to the guest are 2 B at 2.12 Å and 1 As at 2.17 Å."}, "r2SCAN_as_relaxed_by_sites_in_the_supercell_eV": {"64": 1.19, "216": 1.21, "64, for the larger cell's form and saddle": 1.19}, "structures": {"about": "The cells are the host's r²SCAN ones. The atoms are those within 4.5 Å of the guest, in Å from it, as r²SCAN relaxed them. The saddle needn't lie beside the lowest form.", "space_group": "F-43m (216)", "conventional_cell_ang": [[4.784, 0.0, 0.0], [0.0, 4.784, 0.0], [0.0, 0.0, 4.784]], "supercell_ang": [[0.0, -14.351, 0.0], [-14.351, 0.0, 0.0], [0.0, 0.0, -14.351]], "lowest_form": ["Br 0.00 0.00 0.00", "B -0.40 1.53 1.04", "As 1.83 -0.52 -1.10", "B 0.07 -1.50 -2.00", "As -1.44 -0.02 2.09", "B -2.43 -1.28 0.66", "As -1.19 -2.54 -0.60", "As -1.34 2.49 -0.51", "B 2.59 -1.42 0.58", "B -2.37 1.11 -1.73", "As -1.16 -0.11 -2.98", "As 1.19 -2.45 1.77", "B -0.02 -1.25 3.03", "As 1.18 2.39 1.92", "B 2.55 1.14 -1.92", "As -3.59 -0.08 -0.56", "B 0.01 -3.69 0.60", "B 0.00 3.50 -1.74", "As 1.19 2.29 -2.97", "B 2.38 1.09 3.01", "As 3.61 -0.10 1.79", "B -2.57 1.19 3.19", "B 2.37 3.49 0.62", "As 1.25 -2.65 -3.13", "B 0.01 1.09 -4.18", "As 3.61 2.30 -0.58", "As 1.19 -0.09 4.22", "B -2.51 3.62 0.67"], "highest_saddle": ["Br 0.00 0.00 0.00", "B 1.39 1.53 -0.46", "B -1.53 -1.39 -0.46", "As -0.08 0.08 2.17", "As 2.46 0.09 -1.43", "As -0.09 -2.47 -1.43", "As -0.06 2.59 -1.41", "As -2.59 0.06 -1.41", "B 1.14 -1.14 -2.53", "B -1.27 1.27 -2.52", "B 1.28 -1.28 2.62", "B -1.43 1.43 2.61", "As 2.29 -2.29 1.13", "As 2.30 2.43 1.14", "As -2.43 -2.30 1.14", "As -2.44 2.44 1.12", "B 3.52 -1.10 -0.08", "B 1.10 -3.52 -0.08", "As -0.07 0.07 -3.70", "B -1.24 3.65 -0.08", "B -3.66 1.24 -0.08", "As 2.43 0.04 3.65", "As -0.05 -2.43 3.65", "B 3.52 1.23 2.33", "B -1.23 -3.52 2.33", "As -0.09 2.57 3.64", "As -2.57 0.09 3.64", "B 1.09 3.65 2.33", "B -3.65 -1.09 2.33"]}, "warnings_in_any_run_including_those_set_aside": {"cutoff_below_recommended": "The cutoff of 420 eV is below the recommended 500 eV.", "lost_moment": "An atom or the cell lost its initial magnetic moment."}, "run_times": ["a first look at one charge, with several r²SCAN relaxations side by side, in our DFT code (65 atoms): 299 s on 16 vCPUs (AMD EPYC).", "a stretch of the search, which is many r²SCAN relaxations and elastic bands, in our DFT code, 2 runs (65 to 217 atoms): 2,394 to 4,451 s each on 16 vCPUs (AMD EPYC).", "r²SCAN single point, in our DFT code, 2 runs (65 atoms): 31 to 34 s each on 16 vCPUs (AMD EPYC).", "r²SCAN single point, at the higher cutoff and on the finer mesh, in our DFT code, 2 runs (217 atoms): 204 to 217 s each on 16 vCPUs (AMD EPYC).", "relaxations in r²SCAN and then in HSE06, in our DFT code (65 atoms): 171 s on 16 vCPUs (AMD EPYC).", "elastic bands in r²SCAN and then in HSE06, with their ends' relaxations, in our DFT code (65 atoms): 613 s on 16 vCPUs (AMD EPYC).", "HSE06 single point, in our DFT code (65 atoms): 101 s on 16 vCPUs (AMD EPYC).", "r²SCAN single points that test a closed shell against spin-polarised states, in our DFT code (217 atoms): 463 s on 16 vCPUs (AMD EPYC).", "r²SCAN and HSE06 single points that test a closed shell against spin-polarised states, in our DFT code, 2 runs (65 atoms): 641 to 684 s each on 16 vCPUs (AMD EPYC)."]}